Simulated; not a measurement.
{"formula": "Nb5S8", "space_group": "C2/m", "property": "Bader charges", "method": {"name": "r²SCAN+rVV10, with Bader's analysis of the density", "program": "our DFT code", "known_error": "In our tests on over 100 crystals, our DFT code's and VASP's mean charges of an element differed by 0.01 e in the median, and by about 0.3 e at most, in perchlorates, where our DFT code's match a calculation with all the electrons."}, "notes": ["Sites are numbered by element in the order of the structure's list, and are given only where an element's atoms differ by 0.05 e or more.", "A Bader charge is not an oxidation state: in a salt it's usually smaller, and in an alloy it also counts how the atoms share the space.", "Our own script averages the atoms' charges, and gives any maximum of the density on a bond between two like atoms of a non-metal or metalloid to those atoms.", "Electrons between the atoms, as in an electride, count as an atom's unless the density has a maximum there.", "The remaining notes are on the crystal's structure and ground state.", "r²SCAN+rVV10 can give a metal moments that are too large, or that the real one lacks, and can choose the wrong order."], "values": {"mean_charges_e": {"Nb": 1.55, "S": -0.97}, "charges_of_unlike_sites_e": {"S1": -1.05, "S2": -0.83, "S3": -0.85, "S4": -1.15}, "mean_basin_volumes_Å3": {"Nb": 13.2, "S": 21.4}}, "structure": {"cell": {"a": 25.383, "b": 3.305, "c": 5.791, "beta": 102.48}, "sites": [["Nb", "2a", 0, 0, 0], ["Nb", "4i", 0.13, 0, 0.1308], ["Nb", "4i", 0.3708, 0, 0.361], ["S", "4i", 0.0648, 0, 0.7383], ["S", "4i", 0.1924, 0, 0.8612], ["S", "4i", 0.3085, 0, 0.6391], ["S", "4i", 0.4358, 0, 0.7555]], "relaxed_in": "r²SCAN+rVV10", "starting_structure": "a guess, made by putting other elements into another crystal's structure, and relaxing or resizing it with learned potentials"}, "ground_state": {"method": "r²SCAN+rVV10", "program": "our DFT code", "energy_above_hull_meV_per_atom": 40, "magnetic_order": "antiferromagnetic"}, "notes_on_the_results": {"notes": ["The remaining notes are on the crystal's structure and ground state.", "Another structure of this formula, one from the Materials Project in space group P312, lies 29 meV per atom below the crystal."]}, "run_times": {"this_property": ["Our DFT code, r²SCAN+rVV10 single point with Bader charges (26 atoms, 216 k-points, spin-polarised): 2.7 min on 16 vCPUs (AMD EPYC)."]}}